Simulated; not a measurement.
{"pair": "Ca–Co", "atomic_numbers": [20, 27], "series": ["Short-range repulsion between Ca and another atom", "Short-range repulsion between Co and another atom"], "about": "The energy of two neutral atoms as they're pushed together, over that of the separate atoms in the same method. It sets how an ion scatters and slows in plasma etching, sputtering and implantation. Each value is that of the lowest electronic state found with the nuclei at rest. A real collision can be too fast to stay in that state, and can eject electrons, and in a solid the neighbours change the last few eV.", "method": "All-electron calculations in PySCF, spin-unrestricted, with scalar relativity (spin-free X2C), Gaussian nuclei, density fitting and no spin–orbit coupling. The basis is Dyall's uncontracted all-electron triple-zeta one, to which we added even-tempered diffuse functions, and d and f functions in its gaps. It has no counterpoise correction. Of the functionals, r²SCAN is the main one, and only ωB97M-V has a term for dispersion.", "search": "At each distance r²SCAN searched the spins and the numbers of filled σ, π, δ and φ orbitals, in the like double-zeta basis, with real orbitals and the symmetry C2v. It moved one electron at a time, tried the neighbouring distances' configurations and orbitals, and tried opposite spins on the two atoms. The other methods ranked up to twelve of its configurations within 2 eV of its lowest, in that basis. Its own lowest few and each of theirs were then run in the triple-zeta basis, where each method gives its lowest. They all start from r²SCAN's orbitals, so they can miss a state that it puts higher or lacks, as where Hartree–Fock would part the two spins further, or slide into another of the same symmetry. No solution's stability was tested, so one may be a saddle point, and too high. For each free atom, up to eight within 2 eV were run in every method. A d-block atom was also run from every high-spin filling of its s and d orbitals, and of their hybrids. Under about 100 eV, Hartree–Fock then made a like search of its own for the pair, and gives the lower of its two results. MP2 and CCSD(T) weren't run on that search's states.", "correlated_methods": "CCSD(T) is unrestricted MP2 in the triple-zeta basis, plus the difference between CCSD(T) and MP2 in the double-zeta one, without its highest empty orbitals. For the pair it's the lowest over the configurations that are lowest in r²SCAN, ωB97M-V or MP2. A run with an amplitude over 0.6 has broken down, and isn't counted, for the pair or for an atom. CCSD(T) also needs the same Hartree–Fock determinant in both bases. So under 100 eV it isn't given where a jump in the difference between their MP2 correlation energies suggests otherwise, as at about 0.2% of points. MP2 and CCSD(T) correlate the outer 35 of the 47 electrons, and are given only at distances where a gap still lies between those and the rest. In MP2 tests of four heavy pairs that freeze shallow shells, that raised the repulsion by up to 4% at 20 to 110 eV, and by up to 16% at a few eV.", "formulas": "ZBL, Kr–C and Molière aren't calculations of this pair. They're the general screened Coulomb formulas that simulators of sputtering and implantation use, with the last two on Firsov's screening length, as in SDTrimSP's manual (Mutzke et al., report IPP 2019-02).", "numerical_checks": "A sample of 89 pairs was searched again, about twice as widely. Atoms with open d shells are the hardest to search, and there is one such atom in 39 of those pairs, and two in 14. Of the sample's 1845 distances, the second search was over 0.05 eV lower at 5 (at worst by 0.08 eV, for Mg–La at 2.2 Å, or 4% of its energy of 2.11 eV), and the first at 4 (at worst by 0.12 eV, for Br–Zr at 2 Å, or 7.1% of its energy of -1.67 eV). At 24 test geometries of 12 pairs, a much finer grid, exact integrals on the same density, and dropping fewer nearly dependent functions each moved r²SCAN's repulsion by at most 0.004 eV, and at most 0.7%.", "lab_check": "This sort of pair hasn't been checked against measurements, which we have only for pairs of noble gases. Pairs of noble gases missed our check against 26 curves of 14 pairs, which were fitted to the scattering of fast beams between 1954 and 1974, and mostly come from one review (Leonas, Sov. Phys. Usp. 15, 266 (1973)). At the middles of those curves, from 0.4 to 78 eV, r²SCAN's closest approach is off by a mean 5.4% (the mark was 5%, the signed mean is +3.7% and the worst 13%), CCSD(T)'s by 5.4% and the ZBL formula's by 9.7%. In its changes between pairs, of a mean 0.61 Å, r²SCAN is off by 21% (the mark was a third), with the right sign in 219 of the 222 over 0.1 Å.", "doubts": ["CCSD(T) puts the free Co atom's configuration that is lowest in r²SCAN 0.6 eV over another. So the two methods' curves end in unlike atoms, and r²SCAN's last few eV are less sure, as are the formulas' errors against them.", "Some of these results are doubtful; see the notes after them."], "free_atoms_in_r²SCAN": {"Ca": {"spin": 0, "highest_filled_level_eV": -3.83}, "Co": {"spin": 3, "highest_filled_level_eV": -4.22}}, "energies_eV": [{"distance_Å": 0.2, "r²SCAN": 10129.4, "LDA": 10110.3, "PBE0": 10126.0, "ωB97M-V": 10131.5, "Hartree–Fock": 10139.0, "MP2": 10133.4, "CCSD(T)": 10133.9, "ZBL": 9921.8, "Kr–C": 10014.2, "Molière": 9700.9}, {"distance_Å": 0.25, "r²SCAN": 6267.5, "LDA": 6251.1, "PBE0": 6265.1, "ωB97M-V": 6269.3, "Hartree–Fock": 6277.7, "MP2": 6271.0, "CCSD(T)": 6271.6, "ZBL": 6148.8, "Kr–C": 6282.2, "Molière": 6200.0}, {"distance_Å": 0.3, "r²SCAN": 4023.1, "LDA": 4009.7, "PBE0": 4021.1, "ωB97M-V": 4024.8, "Hartree–Fock": 4030.1, "MP2": 4025.0, "CCSD(T)": 4025.6, "ZBL": 4031.1, "Kr–C": 4169.3, "Molière": 4229.7}, {"distance_Å": 0.35, "r²SCAN": 2694.7, "LDA": 2683.5, "PBE0": 2693.2, "ωB97M-V": 2696.6, "Hartree–Fock": 2700.1, "MP2": 2696.2, "CCSD(T)": 2696.6, "ZBL": 2755.2, "Kr–C": 2879.3, "Molière": 3021.0}, {"distance_Å": 0.4, "r²SCAN": 1885.9, "LDA": 1876.4, "PBE0": 1884.9, "ωB97M-V": 1888.0, "Hartree–Fock": 1890.6, "MP2": 1887.3, "CCSD(T)": 1887.9, "ZBL": 1945.5, "Kr–C": 2049.1, "Molière": 2230.0}, {"distance_Å": 0.45, "r²SCAN": 1372.8, "LDA": 1365.0, "PBE0": 1372.4, "ωB97M-V": 1375.1, "Hartree–Fock": 1378.0, "MP2": 1374.6, "CCSD(T)": 1375.2, "ZBL": 1410.3, "Kr–C": 1493.5, "Molière": 1686.4}, {"distance_Å": 0.5, "r²SCAN": 1018.7, "LDA": 1011.6, "PBE0": 1018.6, "ωB97M-V": 1020.8, "Hartree–Fock": 1025.7, "MP2": 1020.3, "CCSD(T)": 1021.2, "ZBL": 1044.7, "Kr–C": 1110.2, "Molière": 1298.5}, {"distance_Å": 0.6, "r²SCAN": 534.3, "LDA": 528.9, "PBE0": 534.6, "ωB97M-V": 536.3, "Hartree–Fock": 541.0, "MP2": 534.5, "CCSD(T)": 536.2, "ZBL": 603.3, "Kr–C": 643.5, "Molière": 799.9}, {"distance_Å": 0.7, "r²SCAN": 287.1, "LDA": 282.8, "PBE0": 287.6, "ωB97M-V": 289.1, "Hartree–Fock": 294.2, "MP2": 287.0, "CCSD(T)": 288.9, "ZBL": 367.0, "Kr–C": 392.2, "Molière": 510.2}, {"distance_Å": 0.8, "r²SCAN": 162.2, "LDA": 158.6, "PBE0": 162.9, "ωB97M-V": 164.2, "Hartree–Fock": 169.8, "MP2": 161.7, "CCSD(T)": 164.1, "ZBL": 232.0, "Kr–C": 248.4, "Molière": 333.2}, {"distance_Å": 0.9, "r²SCAN": 95.61, "LDA": 92.39, "PBE0": 96.44, "ωB97M-V": 97.59, "Hartree–Fock": 103.9, "MP2": 94.7, "CCSD(T)": 97.66, "ZBL": 151.1, "Kr–C": 162.1, "Molière": 221.3}, {"distance_Å": 1.0, "r²SCAN": 57.47, "LDA": 54.48, "PBE0": 58.46, "ωB97M-V": 59.52, "Hartree–Fock": 66.61, "MP2": 56.03, "CCSD(T)": 59.67, "ZBL": 100.8, "Kr–C": 108.2, "Molière": 148.9}, {"distance_Å": 1.1, "r²SCAN": 34.17, "LDA": 31.31, "PBE0": 35.29, "ωB97M-V": 36.28, "Hartree–Fock": 44.02, "MP2": 32.08, "CCSD(T)": 36.43, "ZBL": 68.61, "Kr–C": 73.58, "Molière": 101.2}, {"distance_Å": 1.2, "r²SCAN": 19.6, "LDA": 16.85, "PBE0": 20.83, "ωB97M-V": 21.76, "Hartree–Fock": 29.92, "MP2": 16.86, "CCSD(T)": 21.82, "ZBL": 47.53, "Kr–C": 50.75, "Molière": 69.36}, {"distance_Å": 1.3, "r²SCAN": 10.67, "LDA": 8.015, "PBE0": 11.99, "ωB97M-V": 12.86, "Hartree–Fock": 21.27, "MP2": 7.431, "CCSD(T)": 12.8, "ZBL": 33.46, "Kr–C": 35.4, "Molière": 47.88}, {"distance_Å": 1.4, "r²SCAN": 5.435, "LDA": 2.858, "PBE0": 6.815, "ωB97M-V": 7.636, "Hartree–Fock": 15.71, "MP2": 2.696, "CCSD(T)": 7.537, "ZBL": 23.89, "Kr–C": 24.92, "Molière": 33.25}, {"distance_Å": 1.5, "r²SCAN": 2.542, "LDA": 0.036, "PBE0": 3.966, "ωB97M-V": 4.75, "Hartree–Fock": 11.88, "MP2": 1.396, "CCSD(T)": 4.75, "ZBL": 17.28, "Kr–C": 17.67, "Molière": 23.2}, {"distance_Å": 1.6, "r²SCAN": 1.072, "LDA": -1.361, "PBE0": 2.511, "ωB97M-V": 3.269, "Hartree–Fock": 9.287, "MP2": 0.358, "CCSD(T)": 3.163, "ZBL": 12.66, "Kr–C": 12.6, "Molière": 16.27}, {"distance_Å": 1.8, "r²SCAN": -0.424, "LDA": -2.178, "PBE0": 0.77, "ωB97M-V": 1.445, "Hartree–Fock": 6.103, "MP2": -0.082, "CCSD(T)": 1.499, "ZBL": 7.019, "Kr–C": 6.507, "Molière": 8.087}, {"distance_Å": 2.0, "r²SCAN": -1.006, "LDA": -2.612, "PBE0": 0.167, "ωB97M-V": 0.791, "Hartree–Fock": 4.337, "MP2": -0.587, "CCSD(T)": 1.362, "ZBL": 4.045, "Kr–C": 3.409, "Molière": 4.07}], "closest_approach": {"about": "The turning point of a head-on collision with that energy in the centre-of-mass frame, by interpolating each method's energies.", "values": [{"energy_eV": 1, "distance_Å": {"r²SCAN": 1.607, "LDA": 1.458, "PBE0": 1.759, "ωB97M-V": 1.915, "MP2": 1.531, "ZBL": 2.562, "Kr–C": 2.389, "Molière": 2.418}, "formulas'_errors_in_%_of_r²SCAN's_distance": {"ZBL": 59.5, "Kr–C": 48.7, "Molière": 50.5}, "of_the_methods_but_Hartree–Fock": {"spread_in_%_of_r²SCAN's_distance": 28.5, "against_ZBL": "all stop the atoms closer together"}}, {"energy_eV": 3, "distance_Å": {"r²SCAN": 1.479, "LDA": 1.396, "PBE0": 1.562, "ωB97M-V": 1.621, "MP2": 1.388, "CCSD(T)": 1.613, "ZBL": 2.114, "Kr–C": 2.04, "Molière": 2.09}, "formulas'_errors_in_%_of_r²SCAN's_distance": {"ZBL": 42.9, "Kr–C": 37.9, "Molière": 41.3}, "of_the_methods_but_Hartree–Fock": {"spread_in_%_of_r²SCAN's_distance": 15.8, "against_ZBL": "all stop the atoms closer together"}}, {"energy_eV": 10, "distance_Å": {"r²SCAN": 1.31, "LDA": 1.272, "PBE0": 1.332, "ωB97M-V": 1.348, "Hartree–Fock": 1.569, "MP2": 1.266, "CCSD(T)": 1.346, "ZBL": 1.678, "Kr–C": 1.669, "Molière": 1.739}, "formulas'_errors_in_%_of_r²SCAN's_distance": {"ZBL": 28.1, "Kr–C": 27.4, "Molière": 32.7}, "of_the_methods_but_Hartree–Fock": {"spread_in_%_of_r²SCAN's_distance": 6.2, "against_ZBL": "all stop the atoms closer together"}}, {"energy_eV": 30, "distance_Å": {"r²SCAN": 1.124, "LDA": 1.107, "PBE0": 1.131, "ωB97M-V": 1.138, "Hartree–Fock": 1.199, "MP2": 1.111, "CCSD(T)": 1.138, "ZBL": 1.332, "Kr–C": 1.347, "Molière": 1.428}, "formulas'_errors_in_%_of_r²SCAN's_distance": {"ZBL": 18.5, "Kr–C": 19.8, "Molière": 27.1}, "of_the_methods_but_Hartree–Fock": {"spread_in_%_of_r²SCAN's_distance": 2.8, "against_ZBL": "all stop the atoms closer together"}}, {"energy_eV": 100, "distance_Å": {"r²SCAN": 0.891, "LDA": 0.885, "PBE0": 0.893, "ωB97M-V": 0.895, "Hartree–Fock": 0.908, "MP2": 0.89, "CCSD(T)": 0.895, "ZBL": 1.002, "Kr–C": 1.02, "Molière": 1.103}, "formulas'_errors_in_%_of_r²SCAN's_distance": {"ZBL": 12.4, "Kr–C": 14.5, "Molière": 23.8}, "of_the_methods_but_Hartree–Fock": {"spread_in_%_of_r²SCAN's_distance": 1.1, "against_ZBL": "all stop the atoms closer together"}}, {"energy_eV": 300, "distance_Å": {"r²SCAN": 0.693, "LDA": 0.69, "PBE0": 0.693, "ωB97M-V": 0.694, "Hartree–Fock": 0.697, "MP2": 0.693, "CCSD(T)": 0.694, "ZBL": 0.743, "Kr–C": 0.758, "Molière": 0.825}, "formulas'_errors_in_%_of_r²SCAN's_distance": {"ZBL": 7.3, "Kr–C": 9.4, "Molière": 19.2}, "of_the_methods_but_Hartree–Fock": {"spread_in_%_of_r²SCAN's_distance": 0.5, "against_ZBL": "all stop the atoms closer together"}}, {"energy_eV": 1000, "distance_Å": {"r²SCAN": 0.503, "LDA": 0.502, "PBE0": 0.503, "ωB97M-V": 0.503, "Hartree–Fock": 0.504, "MP2": 0.503, "CCSD(T)": 0.503, "ZBL": 0.508, "Kr–C": 0.518, "Molière": 0.553}, "formulas'_errors_in_%_of_r²SCAN's_distance": {"ZBL": 0.9, "Kr–C": 3.1, "Molière": 9.9}, "of_the_methods_but_Hartree–Fock": {"spread_in_%_of_r²SCAN's_distance": 0.3, "against_ZBL": "all stop the atoms closer together"}}, {"energy_eV": 3000, "distance_Å": {"r²SCAN": 0.336, "LDA": 0.3355, "PBE0": 0.336, "ωB97M-V": 0.3361, "Hartree–Fock": 0.3363, "MP2": 0.3361, "CCSD(T)": 0.3361, "ZBL": 0.3384, "Kr–C": 0.3442, "Molière": 0.3511}, "formulas'_errors_in_%_of_r²SCAN's_distance": {"ZBL": 0.7, "Kr–C": 2.4, "Molière": 4.5}, "of_the_methods_but_Hartree–Fock": {"spread_in_%_of_r²SCAN's_distance": 0.2, "against_ZBL": "all stop the atoms closer together"}}]}, "momentum_transfer_cross_section": {"about": "The classical scattering integral of 1 − cos θ over the impact area, at that energy in the centre-of-mass frame, by our own quadrature. A calculated curve counts only where it's positive, so the pair's attraction is left out. The nuclear stopping is the energy that the moving atom loses to one at rest, integrated over the impact area, and so is that area times half its loss in a head-on collision. It's for the elements' mean masses, and leaves out electronic stopping.", "values": [{"energy_eV": 100, "area_Å²": {"r²SCAN": 2.92, "LDA": 2.88, "PBE0": 2.92, "MP2": 2.9, "ZBL": 3.77, "Kr–C": 3.9, "Molière": 4.51}, "formulas'_errors_in_%_of_r²SCAN's_area": {"ZBL": 29.1, "Kr–C": 33.7, "Molière": 54.4}, "nuclear_stopping": {"Ca on Co": {"energy_in_the_laboratory_eV": 168, "eV_Å²": {"r²SCAN": 236.0, "ZBL": 305.0}}, "Co on Ca": {"energy_in_the_laboratory_eV": 247, "eV_Å²": {"r²SCAN": 347.0, "ZBL": 448.0}}}}, {"energy_eV": 300, "area_Å²": {"r²SCAN": 1.8, "LDA": 1.79, "PBE0": 1.8, "MP2": 1.8, "ZBL": 2.14, "Kr–C": 2.23, "Molière": 2.64}, "formulas'_errors_in_%_of_r²SCAN's_area": {"ZBL": 19.2, "Kr–C": 24.0, "Molière": 46.9}, "nuclear_stopping": {"Ca on Co": {"energy_in_the_laboratory_eV": 504, "eV_Å²": {"r²SCAN": 437.0, "ZBL": 520.0}}, "Co on Ca": {"energy_in_the_laboratory_eV": 741, "eV_Å²": {"r²SCAN": 642.0, "ZBL": 765.0}}}}, {"energy_eV": 1000, "area_Å²": {"r²SCAN": 0.986, "LDA": 0.982, "PBE0": 0.985, "MP2": 0.987, "ZBL": 1.05, "Kr–C": 1.09, "Molière": 1.28}, "formulas'_errors_in_%_of_r²SCAN's_area": {"ZBL": 6.3, "Kr–C": 10.8, "Molière": 29.5}, "nuclear_stopping": {"Ca on Co": {"energy_in_the_laboratory_eV": 1680, "eV_Å²": {"r²SCAN": 798.0, "ZBL": 848.0}}, "Co on Ca": {"energy_in_the_laboratory_eV": 2470, "eV_Å²": {"r²SCAN": 1170.0, "ZBL": 1250.0}}}}, {"energy_eV": 3000, "area_Å²": {"r²SCAN": 0.483, "LDA": 0.482, "PBE0": 0.483, "MP2": 0.484, "ZBL": 0.491, "Kr–C": 0.511, "Molière": 0.558}, "formulas'_errors_in_%_of_r²SCAN's_area": {"ZBL": 1.6, "Kr–C": 5.7, "Molière": 15.5}, "nuclear_stopping": {"Ca on Co": {"energy_in_the_laboratory_eV": 5040, "eV_Å²": {"r²SCAN": 1170.0, "ZBL": 1190.0}}, "Co on Ca": {"energy_in_the_laboratory_eV": 7411, "eV_Å²": {"r²SCAN": 1730.0, "ZBL": 1750.0}}}}]}, "electronic_states": {"about": "In r²SCAN. The screening is the energy as a share of the bare nuclei's repulsion. The spin is the excess of electrons with one spin over those with the other, or 2S. Where S² is well over S(S + 1), the determinant mixes several spin states, and its spin needn't be the true ground state's. Other methods' spins are given where their lowest configuration's differs. A dipole is positive if the second atom's end is. The next configuration's energy is over the lowest's, and is given only where one that was run lies within 1 eV. It has to differ in its numbers of σ, π, δ or φ electrons, or of doubly filled orbitals.", "values": [{"distance_Å": 0.2, "screening": 0.261, "electrons": "21 σ, 20 π, 6 δ", "spin": 3, "S²": 3.77, "highest_filled_level_eV": -4.48, "dipole_D": 1.42, "starts_tried": 18}, {"distance_Å": 0.25, "screening": 0.202, "electrons": "20 σ, 23 π, 4 δ", "spin": 1, "S²": 0.76, "highest_filled_level_eV": -3.28, "dipole_D": -3.59, "next_configuration_eV": 0.19, "starts_tried": 14}, {"distance_Å": 0.3, "screening": 0.155, "electrons": "20 σ, 23 π, 4 δ", "spin": 1, "S²": 0.77, "highest_filled_level_eV": -4.11, "dipole_D": -3.61, "starts_tried": 10}, {"distance_Å": 0.35, "screening": 0.121, "electrons": "20 σ, 23 π, 4 δ", "spin": 1, "S²": 0.76, "highest_filled_level_eV": -3.76, "dipole_D": -3.73, "spin_in_other_methods": {"Hartree–Fock": 3}, "next_configuration_eV": 0.45, "starts_tried": 12}, {"distance_Å": 0.4, "screening": 0.097, "electrons": "21 σ, 22 π, 4 δ", "spin": 3, "S²": 3.75, "highest_filled_level_eV": -3.66, "dipole_D": 1.61, "spin_in_other_methods": {"LDA": 1, "ωB97M-V": 1}, "next_configuration_eV": 0.09, "starts_tried": 18}, {"distance_Å": 0.45, "screening": 0.0794, "electrons": "21 σ, 22 π, 4 δ", "spin": 3, "S²": 3.75, "highest_filled_level_eV": -3.9, "dipole_D": 0.39, "starts_tried": 15}, {"distance_Å": 0.5, "screening": 0.0655, "electrons": "22 σ, 21 π, 4 δ", "spin": 1, "S²": 0.78, "highest_filled_level_eV": -3.17, "dipole_D": -3.37, "next_configuration_eV": 0.72, "starts_tried": 14}, {"distance_Å": 0.6, "screening": 0.0412, "electrons": "23 σ, 20 π, 4 δ", "spin": 1, "S²": 0.75, "highest_filled_level_eV": -2.66, "dipole_D": 2.15, "next_configuration_eV": 0.78, "starts_tried": 7}, {"distance_Å": 0.7, "screening": 0.0258, "electrons": "23 σ, 20 π, 4 δ", "spin": 1, "S²": 0.75, "highest_filled_level_eV": -3.03, "dipole_D": -0.18, "starts_tried": 6}, {"distance_Å": 0.8, "screening": 0.0167, "electrons": "23 σ, 20 π, 4 δ", "spin": 1, "S²": 0.75, "highest_filled_level_eV": -3.2, "dipole_D": -1.05, "starts_tried": 6}, {"distance_Å": 0.9, "screening": 0.0111, "electrons": "23 σ, 20 π, 4 δ", "spin": 1, "S²": 0.75, "highest_filled_level_eV": -3.29, "dipole_D": -1.81, "starts_tried": 6}, {"distance_Å": 1.0, "screening": 0.00739, "electrons": "23 σ, 20 π, 4 δ", "spin": 1, "S²": 0.75, "highest_filled_level_eV": -3.23, "dipole_D": -2.59, "starts_tried": 6}, {"distance_Å": 1.1, "screening": 0.00483, "electrons": "23 σ, 20 π, 4 δ", "spin": 1, "S²": 0.75, "highest_filled_level_eV": -3.12, "dipole_D": -3.32, "starts_tried": 6}, {"distance_Å": 1.2, "screening": 0.00302, "electrons": "23 σ, 20 π, 4 δ", "spin": 1, "S²": 0.75, "highest_filled_level_eV": -3.04, "dipole_D": -3.93, "starts_tried": 6}, {"distance_Å": 1.3, "screening": 0.00178, "electrons": "23 σ, 20 π, 4 δ", "spin": 1, "S²": 0.75, "highest_filled_level_eV": -3.0, "dipole_D": -4.36, "starts_tried": 11}, {"distance_Å": 1.4, "screening": 0.000979, "electrons": "23 σ, 20 π, 4 δ", "spin": 1, "S²": 0.75, "highest_filled_level_eV": -3.02, "dipole_D": -4.6, "starts_tried": 13}, {"distance_Å": 1.5, "screening": 0.00049, "electrons": "23 σ, 20 π, 4 δ", "spin": 1, "S²": 0.76, "highest_filled_level_eV": -3.12, "dipole_D": -4.67, "starts_tried": 14}, {"distance_Å": 1.6, "screening": 0.000221, "electrons": "23 σ, 20 π, 4 δ", "spin": 1, "S²": 0.76, "highest_filled_level_eV": -3.0, "dipole_D": -4.67, "spin_in_other_methods": {"Hartree–Fock": 3}, "next_configuration_eV": 0.49, "starts_tried": 15}, {"distance_Å": 1.8, "screening": -9.83e-05, "electrons": "24 σ, 20 π, 3 δ", "spin": 1, "S²": 0.91, "highest_filled_level_eV": -3.42, "dipole_D": -3.66, "spin_in_other_methods": {"Hartree–Fock": 3}, "next_configuration_eV": 0.61, "starts_tried": 18}, {"distance_Å": 2.0, "screening": -0.000259, "electrons": "24 σ, 20 π, 3 δ", "spin": 1, "S²": 1.0, "highest_filled_level_eV": -3.15, "dipole_D": -3.97, "spin_in_other_methods": {"Hartree–Fock": 3}, "next_configuration_eV": 0.87, "starts_tried": 20}]}, "convergence_with_the_basis": [{"distance_Å": 0.35, "r²SCAN_eV": {"double_zeta": 2733.3, "triple_zeta": 2694.7, "quadruple_zeta": 2692.5}, "triple_over_quadruple_in_%": 0.1}, {"distance_Å": 0.7, "r²SCAN_eV": {"double_zeta": 293.5, "triple_zeta": 287.1, "quadruple_zeta": 286.7}, "triple_over_quadruple_in_%": 0.1}, {"distance_Å": 1.1, "r²SCAN_eV": {"double_zeta": 36.09, "triple_zeta": 34.17, "quadruple_zeta": 34.05}, "triple_over_quadruple_in_%": 0.4}, {"distance_Å": 1.5, "r²SCAN_eV": {"double_zeta": 2.92, "triple_zeta": 2.542, "quadruple_zeta": 2.506}, "triple_over_quadruple_in_%": 1.4}], "against_VASP": {"about": "How close VASP's PAW files can come. These are other runs than those above: r²SCAN without spin and with Fermi smearing of 0.3 eV, for the pair and its atoms, so that both codes treat spin and occupations alike. The values are free energies. VASP had its PBE-made files, a cubic box of 11 Å and the stated cutoff. Its error is against PySCF with all electrons, and includes those of its frozen cores, its overlapping spheres, its cutoff and its box, and that of PySCF's basis. The box's reached 3.5% in tests with Cs, at 3 eV. VASP's error is given as a percentage only where the all-electron repulsion is over 3 eV. A null is a run that didn't converge or finish, as VASP's may not where its spheres overlap far.", "values": [{"distance_Å": 0.8, "all_electrons_eV": 160.6, "VASP_eV": {"Ca_pv and Co at 400 eV": 85.4, "Ca_sv and Co_pv at 400 eV": 271.8, "Ca_sv_GW and Co_sv_GW at 900 eV": 243.3}, "error_in_%": {"Ca_pv and Co at 400 eV": -46.8, "Ca_sv and Co_pv at 400 eV": 69.2, "Ca_sv_GW and Co_sv_GW at 900 eV": 51.5}}, {"distance_Å": 0.9, "all_electrons_eV": 94.09, "VASP_eV": {"Ca_pv and Co at 400 eV": 44.46, "Ca_sv and Co_pv at 400 eV": 156.7, "Ca_sv_GW and Co_sv_GW at 900 eV": 139.0}, "error_in_%": {"Ca_pv and Co at 400 eV": -52.7, "Ca_sv and Co_pv at 400 eV": 66.6, "Ca_sv_GW and Co_sv_GW at 900 eV": 47.8}}, {"distance_Å": 1.0, "all_electrons_eV": 55.98, "VASP_eV": {"Ca_pv and Co at 400 eV": 23.99, "Ca_sv and Co_pv at 400 eV": 93.95, "Ca_sv_GW and Co_sv_GW at 900 eV": 77.31}, "error_in_%": {"Ca_pv and Co at 400 eV": -57.1, "Ca_sv and Co_pv at 400 eV": 67.8, "Ca_sv_GW and Co_sv_GW at 900 eV": 38.1}}, {"distance_Å": 1.1, "all_electrons_eV": 32.68, "VASP_eV": {"Ca_pv and Co at 400 eV": 14.19, "Ca_sv and Co_pv at 400 eV": 56.15, "Ca_sv_GW and Co_sv_GW at 900 eV": 41.86}, "error_in_%": {"Ca_pv and Co at 400 eV": -56.6, "Ca_sv and Co_pv at 400 eV": 71.8, "Ca_sv_GW and Co_sv_GW at 900 eV": 28.1}}, {"distance_Å": 1.2, "all_electrons_eV": 18.11, "VASP_eV": {"Ca_pv and Co at 400 eV": 8.8, "Ca_sv and Co_pv at 400 eV": 31.47, "Ca_sv_GW and Co_sv_GW at 900 eV": 21.84}, "error_in_%": {"Ca_pv and Co at 400 eV": -51.4, "Ca_sv and Co_pv at 400 eV": 73.8, "Ca_sv_GW and Co_sv_GW at 900 eV": 20.6}}, {"distance_Å": 1.3, "all_electrons_eV": 9.163, "VASP_eV": {"Ca_pv and Co at 400 eV": 5.357, "Ca_sv and Co_pv at 400 eV": 16.27, "Ca_sv_GW and Co_sv_GW at 900 eV": 10.58}, "error_in_%": {"Ca_pv and Co at 400 eV": -41.5, "Ca_sv and Co_pv at 400 eV": 77.5, "Ca_sv_GW and Co_sv_GW at 900 eV": 15.5}}, {"distance_Å": 1.4, "all_electrons_eV": 3.905, "VASP_eV": {"Ca_pv and Co at 400 eV": 2.943, "Ca_sv and Co_pv at 400 eV": 7.595, "Ca_sv_GW and Co_sv_GW at 900 eV": 4.381}, "error_in_%": {"Ca_pv and Co at 400 eV": -24.6, "Ca_sv and Co_pv at 400 eV": 94.5, "Ca_sv_GW and Co_sv_GW at 900 eV": 12.2}}, {"distance_Å": 1.5, "all_electrons_eV": 0.971, "VASP_eV": {"Ca_pv and Co at 400 eV": 1.202, "Ca_sv and Co_pv at 400 eV": 2.941, "Ca_sv_GW and Co_sv_GW at 900 eV": 1.109}}, {"distance_Å": 1.6, "all_electrons_eV": -0.59, "VASP_eV": {"Ca_pv and Co at 400 eV": -0.026, "Ca_sv and Co_pv at 400 eV": 0.526, "Ca_sv_GW and Co_sv_GW at 900 eV": -0.551}}, {"distance_Å": 1.8, "all_electrons_eV": -1.814, "VASP_eV": {"Ca_pv and Co at 400 eV": -1.363, "Ca_sv and Co_pv at 400 eV": -1.416, "Ca_sv_GW and Co_sv_GW at 900 eV": -1.812}}, {"distance_Å": 2.0, "all_electrons_eV": -2.172, "VASP_eV": {"Ca_pv and Co at 400 eV": -1.902, "Ca_sv and Co_pv at 400 eV": -2.029, "Ca_sv_GW and Co_sv_GW at 900 eV": -2.176}}]}, "notes_on_the_results": {"doubts": ["At 1.5, 1.6, 1.8, 2 Å a coupled-cluster amplitude is over 0.25, so one determinant describes the pair poorly, and MP2 and CCSD(T) are less sure there.", "At 1.1, 1.2, 1.3, 1.4, 1.5, 1.6, 1.8, 2 Å MP2 is over 1.5 eV and over 10% from CCSD(T), so its second order isn't enough there."]}, "run_times": ["a free atom's levels in PySCF, in r²SCAN and then Hartree–Fock, to choose its frozen core, 2 runs (1 atoms): 3 to 7 s each on 16 vCPUs (AMD EPYC).", "all-electron runs of a free atom in PySCF: a search of its configurations in r²SCAN, and then LDA, PBE0, ωB97M-V, Hartree–Fock, MP2 and CCSD(T), 2 runs (1 atoms): 32 to 148 s each on 16 vCPUs (AMD EPYC).", "all-electron runs of the pair at each distance in PySCF: a search of its configurations in r²SCAN, and then LDA, PBE0, ωB97M-V, Hartree–Fock, MP2 and CCSD(T) (2 atoms): 4,812 s on 32 vCPUs (Intel Xeon).", "a search of the pair's configurations, in all-electron Hartree–Fock in PySCF (2 atoms): 652 s on 16 vCPUs (AMD EPYC).", "all-electron runs of a free atom in PySCF, from each high-spin filling of its s and d orbitals: r²SCAN, LDA, PBE0, ωB97M-V, Hartree–Fock, MP2 and CCSD(T) (1 atoms): 153 s on 16 vCPUs (Intel Xeon).", "all-electron r²SCAN single points without spin in PySCF, of the pair and its atoms (2 atoms): 102 s on 16 vCPUs (AMD EPYC)."]}